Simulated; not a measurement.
{"formula": "K2CdHfTe4", "space_group": "P2/m", "property": "orbital make-up of the electronic states", "method": {"name": "r²SCAN+rVV10, with Löwdin's projections of the states", "program": "our DFT code", "known_error": "In our tests on 61 crystals, our DFT code and VASP agreed within 0.05 eV on a centre and 1 point on a share nine times in ten, but another choice of orbitals often changes a share by 10 to 60% of itself, and typically moves a centre by 0.1 eV, or by 0.3 for an early metal's d and 0.7 for a metal's p."}, "notes": ["Our DFT code projects the states on free atoms' orbitals, made orthogonal by Löwdin's method, and our own script averages over energy, so counts and shares are approximate.", "A shell's centre is the mean energy of the middle 80% of its filled states, over all its element's atoms, and its marks are the means around their 10% and 90% points. Its count includes its share of the bonds, so a formally empty shell has one too.", "In our tests against measurement (in arXiv:1505.05245 and arXiv:2007.11150), r²SCAN put the d states of Zn and Cd 1.6 to 3.2 eV too high.", "Energies are from the valence-band top, and states are counted down to −17 eV. A shell may have gaps between its marks, so its centre is a mean and needn't be a level. Weight in a distant band can pull a mark far out, and the centre too.", "The shares of the highest filled and the lowest empty state are means over any states that are degenerate with them. Those within 0.3 eV can differ, since a flatter band nearby can outweigh that state.", "The rest of the states lies in shells that aren't named, such as most elements' outer s, or in no orbital, as between the atoms. Most metals' empty p shells aren't projected on, so their neighbours' counts and shares take in part of that weight.", "These states are calculated without spin–orbit coupling, which would split Hf 5d and Te 5p."], "caution": "The crystal's structure or ground state is in some doubt; see the notes after the results.", "structure": {"cell": {"a": 7.661, "b": 4.265, "c": 8.423, "beta": 108.06}, "sites": [["K", "1a", 0, 0, 0], ["K", "1e", 0.5, 0.5, 0], ["Cd", "1f", 0, 0.5, 0.5], ["Hf", "1g", 0.5, 0, 0.5], ["Te", "2m", 0.2426, 0, 0.6941], ["Te", "2n", 0.2838, 0.5, 0.2938]], "relaxed_in": "r²SCAN+rVV10", "starting_structure": "a calculated one from the Alexandria database"}, "values": {"filled_shells": {"K 3p": {"electrons_per_atom": 6.0, "centre_eV": -14.48, "lower_mark_eV": -14.8, "upper_mark_eV": -14.2}, "Cd 4d": {"electrons_per_atom": 10.0, "centre_eV": -8.63, "lower_mark_eV": -8.8, "upper_mark_eV": -8.5}, "Hf 5d": {"electrons_per_atom": 2.6, "centre_eV": null, "lower_mark_eV": null, "upper_mark_eV": -1.4}, "Te 5s": {"electrons_per_atom": 1.8, "centre_eV": -10.9, "lower_mark_eV": -11.5, "upper_mark_eV": -9.0}, "Te 5p": {"electrons_per_atom": 4.9, "centre_eV": -2.34, "lower_mark_eV": -4.1, "upper_mark_eV": -0.8}}, "shares_within_0.3_eV_of_the_valence_band_top_percent": {"Te 5p": 92, "Hf 5d": 3, "Cd 4d": 2, "the rest": 2}, "shares_within_0.3_eV_of_the_conduction_band_bottom_percent": {"Hf 5d": 68, "Te 5p": 13, "Te 5s": 1, "the rest": 18}, "shares_of_the_highest_filled_state_percent": {"Te 5p": 97, "Cd 4d": 2, "the rest": 1}, "shares_of_the_lowest_empty_state_percent": {"Hf 5d": 81, "Te 5p": 4, "Te 5s": 1, "the rest": 14}}, "ground_state": {"method": "r²SCAN+rVV10", "program": "our DFT code", "energy_above_hull_meV_per_atom": 36, "magnetic_order": "none"}, "notes_on_the_results": {"notes": ["Part of Hf 5d lies far down, among the s bands, which pull its lower mark down to −8.7 eV, and can pull its centre too, which comes out at −3.12 eV, so neither is given as a value.", "The highest energy at which K 3p holds most of the states is −14.15 eV, and the next band begins 0.50 eV above that.", "The remaining notes are on the crystal's structure and ground state.", "In r²SCAN+rVV10, a gap as narrow as this crystal's is often half the real one, or less."]}, "run_times": {"this_property": ["Our DFT code, r²SCAN+rVV10 single point with density of states (8 atoms, 112 k-points, 728-point k-mesh for the density of states): 32 s on 16 vCPUs (Intel Xeon)."]}}